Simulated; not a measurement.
{"formula": "Ba6Zn2Al", "space_group": "Immm", "property": "orbital make-up of the electronic states", "method": {"name": "r²SCAN, with Löwdin's projections of the states", "program": "our DFT code", "known_error": "In our tests on 61 crystals, our DFT code and VASP agreed within 0.05 eV on a centre and 1 point on a share nine times in ten, but another choice of orbitals often changes a share by 10 to 60% of itself, and typically moves a centre by 0.1 eV, or by 0.3 for an early metal's d and 0.7 for a metal's p."}, "notes": ["Our DFT code projects the states on free atoms' orbitals, made orthogonal by Löwdin's method, and our own script averages over energy, so counts and shares are approximate.", "A shell's centre is the mean energy of the middle 80% of its filled states, over all its element's atoms, and its marks are the means around their 10% and 90% points. Its count includes its share of the bonds, so a formally empty shell has one too.", "In our tests against measurement (in arXiv:1505.05245 and arXiv:2007.11150), r²SCAN put the d states of Zn and Cd 1.6 to 3.2 eV too high.", "Energies are from the Fermi level, and states are counted down to −17 eV. A shell may have gaps between its marks, so its centre is a mean and needn't be a level. Weight in a distant band can pull a mark far out, and the centre too.", "Densities of states are of both spins, and are converged to about 5%, except beside narrow peaks and in dips. Those at the Fermi level are averaged over about 0.1 eV, so beside a steep edge they take in its tail.", "The rest of the states lies in shells that aren't named, such as most elements' outer s, or in no orbital, as between the atoms. Most metals' empty p shells aren't projected on, so their neighbours' counts and shares take in part of that weight.", "The empty d shell of Ba is projected on for the shares, and not for the counts.", "The d shell of Ba is wide enough to take in part of the neighbours' states, so its weight at the Fermi level can be too high.", "These states are calculated without spin–orbit coupling, which would split Ba 5p.", "The remaining notes are on the crystal's structure and ground state.", "r²SCAN can give a metal moments that are too large, or that the real one lacks, and can choose the wrong order."], "structure": {"cell": {"a": 11.237, "b": 11.9, "c": 11.873}, "sites": [["Ba", "8l", 0, 0.2507, 0.3217], ["Ba", "8m", 0.2667, 0, 0.3287], ["Ba", "8n", 0.1873, 0.1642, 0], ["Zn", "4g", 0, 0.3962, 0], ["Zn", "4i", 0, 0, 0.1746], ["Al", "2b", 0, 0.5, 0.5], ["Al", "2c", 0.5, 0.5, 0]], "relaxed_in": "r²SCAN", "starting_structure": "a calculated one from the Alexandria database"}, "values": {"filled_shells": {"Ba 5p": {"electrons_per_atom": 6.0, "centre_eV": -14.43, "lower_mark_eV": -14.7, "upper_mark_eV": -14.2}, "Zn 3d": {"electrons_per_atom": 10.0, "centre_eV": -7.25, "lower_mark_eV": -7.5, "upper_mark_eV": -7.1}, "Al 3p": {"electrons_per_atom": 3.4, "centre_eV": -0.74, "lower_mark_eV": -2.3, "upper_mark_eV": -0.2}}, "states_at_the_fermi_level_per_eV_per_atom": 0.82, "mean_states_per_eV_per_atom_in_ranges_from_the_fermi_level": {"−1.5 to 0 eV": 0.87, "−0.3 to 0 eV": 0.9, "0 to 0.3 eV": 0.84, "0 to 1.5 eV": 1.18}, "shares_at_the_fermi_level_percent": {"Ba 5d": 62, "Al 3p": 16, "the rest": 23}, "states_at_the_fermi_level_per_eV_per_atom_of_its_element": {"Ba 5d": 0.76, "Zn 3d": 0.005, "Al 3p": 1.15}}, "ground_state": {"method": "r²SCAN", "program": "our DFT code", "energy_above_hull_meV_per_atom": 50, "magnetic_order": "ferromagnetic"}, "notes_on_the_results": {"notes": ["Within 1.5 eV of the Fermi level the density of states, per eV and atom and averaged over about 0.1 eV, is highest (1.71) at the upper end of that range. Within 1.5 eV of the Fermi level it is lowest (0.59) at −1.20 eV."]}, "run_times": {"this_property": ["Our DFT code, r²SCAN single point with density of states, 4 runs (18 atoms, 5×5×5 k-mesh, 8×8×8 k-mesh for the density of states, spin-polarised): 7.0 to 12 min each on 16 vCPUs, summing to 41 min.", "Of these, the runs added for the analysis of the shells (methods run: r²SCAN) used 6.0 vCPU-hours.", "Of these, the runs added for the analysis of the Fermi level (methods run: r²SCAN) used 4.9 vCPU-hours.", "A calculation may also rest on runs that weren't added for it."]}}